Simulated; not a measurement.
{"formula": "V6IrSn", "space_group": "Pm-3", "property": "electric field gradients and quadrupole couplings", "method": {"name": "r²SCAN", "program": "dft", "known_error": "In our tests on 74 crystals, 83 quadrupole couplings of various elements lay typically 10% from the measured ones, and within 25% four times in five, though small ones can be far off."}, "notes": ["The gradients are for atoms at rest. Vzz is the tensor's principal value of largest size. A coupling is the size of eQVzz/h, for the isotope's tabulated quadrupole moment Q (Stone, IAEA, INDC(NDS)-0833, 2021).", "Spin–orbit coupling is left out, which can move the gradients at and beside Ir and Sn. In our tests it moved some heavy elements' by next to nothing, and Bi's in Bi₂Se₃ by over half."], "caution": "Some of these results are doubtful; see the notes after them.", "structure": {"cell": {"a": 4.842}, "sites": [["V", "6f", 0.2383, 0, 0.5], ["Ir", "1a", 0, 0, 0], ["Sn", "1b", 0.5, 0.5, 0.5]], "relaxed_in": "r²SCAN", "starting_structure": "a calculated one, made by putting other elements into a structure from the Materials Project or the Crystallography Open Database and relaxing it with the learned potential PET-OMat"}, "values": {"sites": {"V": {"Vzz_1e21_V_per_m2": 2.57, "asymmetry": 0.87, "Vzz_axis": "along ⟨100⟩", "isotope": "51V", "quadrupole_coupling_size_MHz": 3.24, "highest_NQR_line_MHz": 0.637}, "Ir": {"Vzz_1e21_V_per_m2": 0.0}, "Sn": {"Vzz_1e21_V_per_m2": 0.0}}}, "ground_state": {"method": "r²SCAN", "program": "dft", "energy_above_hull_meV_per_atom": 68, "magnetic_order": "none"}, "notes_on_the_results": {"notes": ["By Löwdin's projections, V's d orbitals hold 4.02 electrons, and dxy + dx²−y² − (dxz + dyz)/2 − dz² is +0.11, with z along the axis of Vzz. These counts move charge from anions to cations, so they compare only between sites with like neighbours, and to about 0.03 electron. A positive imbalance makes Vzz more positive, but uneven p orbitals, which aren't counted, often outweigh it.", "Where the asymmetry is near 1, Vzz's sign and axis say little."]}, "run_times": {"this_property": ["r²SCAN single point with electric field gradients (8 atoms, 3,456 k-points): 10 s on 16 vCPUs (Intel Xeon).", "r²SCAN single point with electric field gradients (8 atoms, 13×13×13 k-mesh): 19 s on 4 vCPUs (AMD EPYC).", "r²SCAN single point (8 atoms, 864 k-points): 15 s on 4 vCPUs (AMD EPYC).", "Together these used 4.9 vCPU-minutes."]}}